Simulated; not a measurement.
{"formula": "Zr3NbPd2", "space_group": "P4/mmm", "property": "Bader charges", "method": {"name": "r²SCAN, with Bader's analysis of the density", "program": "our DFT code", "known_error": "In our tests on over 100 crystals, our DFT code's and VASP's mean charges of an element differed by 0.01 e in the median, and by about 0.3 e at most, in perchlorates, where our DFT code's match a calculation with all the electrons."}, "notes": ["Sites are numbered by element in the order of the structure's list, and are given only where an element's atoms differ by 0.05 e or more.", "A Bader charge is not an oxidation state: in a salt it's usually smaller, and in an alloy it also counts how the atoms share the space.", "Our own script averages the atoms' charges, and gives any maximum of the density on a bond between two like atoms of a non-metal or metalloid to those atoms.", "Electrons between the atoms, as in an electride, count as an atom's unless the density has a maximum there."], "caution": "The crystal's structure or ground state is in some doubt; see the notes after the results.", "values": {"mean_charges_e": {"Zr": 1.21, "Nb": -0.72, "Pd": -1.46}, "charges_of_unlike_sites_e": {"Zr1": 1.47, "Zr2": 1.09}, "mean_basin_volumes_Å3": {"Zr": 15.6, "Nb": 22.5, "Pd": 22.9}}, "structure": {"cell": {"a": 3.262, "c": 10.81}, "sites": [["Zr", "1a", 0, 0, 0], ["Zr", "2g", 0, 0, 0.3283], ["Nb", "1d", 0.5, 0.5, 0.5], ["Pd", "2h", 0.5, 0.5, 0.1722]], "relaxed_in": "r²SCAN", "starting_structure": "a calculated one from the Alexandria database"}, "ground_state": {"method": "r²SCAN", "program": "our DFT code", "energy_above_hull_meV_per_atom": 83, "magnetic_order": "ferromagnetic", "kind_of_order_is_decided_in_this_method": false}, "notes_on_the_results": {"notes": ["The remaining notes are on the crystal's structure and ground state.", "The magnetic order is undecided, since the lowest states are too close to rank with confidence. DFT often gives a metal weak moments that the real one lacks, so this one's may not be real."]}, "run_times": {"this_property": ["Our DFT code, r²SCAN single point with Bader charges (6 atoms, 968 k-points, spin-polarised): 95 s on 4 vCPUs (AMD EPYC)."]}}